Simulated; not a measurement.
{"property": "adsorption energy", "adsorbate": "BMe3", "adsorbate_name": "trimethylborane", "adsorbate_formula": "C3H9B", "surface": "Ru(0001), with a full layer of H in fcc hollows", "series": ["Adsorption of compounds of B on Ru(0001), with a full layer of H in fcc hollows, changing the ligands", "Adsorption of the compounds MMe3 on Ru(0001), with a full layer of H in fcc hollows, changing the central atom M", "Adsorption of BMe3 on Ru(0001), changing how the surface is ended"], "definition": "The energy of the slab with one adsorbate, less those of the relaxed clean slab and the free adsorbate, so that a negative one means binding. It has no zero-point, thermal or spin–orbit term.", "method": "Plane-wave PAW DFT, with a dipole correction and Gaussian smearing of 0.2 eV, extrapolated to none. r²SCAN+rVV10 relaxed the slabs at a cutoff of 570 eV with a shifted 2×2 mesh, and their energies are single points with a shifted 3×3 mesh. rev-vdW-DF2 and vdW-DF2 each relaxed the lowest structure and its references again, with no search of its own (so a looser form may be lower in it) and with the slab scaled to its own lattice, at 510 eV (570 for vdW-DF2). The free adsorbate is in a box, at Γ with 0.01 eV of smearing, relaxed from a conformer that the learned potential OrbMol chose. The DFT code's cutoffs are the middle of a smooth edge, and its single points have its search for lower electronic states. The slab's runs have no spin.", "slab": "The slab was cut from the bulk crystal, with 4 atomic layers. The lowest 2 are held at the bulk's places. Its cell has 64 Ru and 16 H, and one adsorbate on one side, which is 0.99 per nm².", "search": "The learned potential PET-MAD with D3 and another learned potential proposed poses from 240 starts and 48 further moves. DFT took a few steps in 10 trials, and went on to relax 4. The search was for the whole molecule, and didn't look for its reactions, whose products may lie much lower. Starts were put in contact, so a barrier may lie between the gas and a structure here.", "known_errors": "This sort of face wasn't checked against measurements. On others r²SCAN+rVV10 mostly bound small adsorbates too strongly, with mean errors of 23% for atoms, radicals and CO on bare metals, 31% for other molecules there and 41% on bare conducting compounds. Against the RPA on its own structures, on Cu, Ru, Mo and TiN, r²SCAN+rVV10 bound molecules more strongly by 0.42 eV on average (44%, in 38 cases), and atoms and radicals by 0.45 eV (12%, in 17). rev-vdW-DF2 did so by 21% and 13%. In 70 random cases, two searches that were at least as thorough as this one differed by over 0.05 eV in five (by up to 1.2 eV, or about 50%), and in a sixth only one of them found a minimum with the molecule whole. So a lower structure is missed in a few per cent or more. In 25 cases, 1.3 to 2 times the area moved the energy by 0.02 eV on average (1%), and 0.19 at most. On ten metallic faces two more held layers moved CO's and O's energies by 0.06 eV on average (2%), and by 0.13 at most.", "adsorption_energy_eV": {"r²SCAN+rVV10": -0.43, "rev-vdW-DF2": -0.36, "vdW-DF2": -0.36}, "agreement": "The 3 functionals agree on the sign. They span 0.07 eV, or 16% of r²SCAN+rVV10's value.", "in_r²SCAN+rVV10": {"geometry": {"about": "A bond here is a distance within 0.4 Å of the sum of two covalent radii, or 0.3 Å with H.", "binding": "No atom of it is within bonding distance of the surface, and it has no ordinary hydrogen bond.", "pair_that_comes_nearest_to_a_bond_ang": {"adsorbate C to surface Ru": 3.85}, "height_of_its_lowest_B_over_the_outermost_Ru_ang": 3.77, "its_most_changed_bonds_free_and_adsorbed_ang": {"C–H": [[1.091, 1.101], [1.091, 1.101], [1.099, 1.093], [1.098, 1.093]]}, "largest_move_in_the_slab_but_for_H_ang": {"Ru": 0.0}, "shortest_distance_to_its_periodic_images_ang": 6.37}, "parts_of_the_energy_eV": {"straining_the_slab": 0.0, "straining_the_adsorbate": 0.03, "between_its_periodic_images_without_the_slab": 0.0, "joining_the_two_in_those_shapes": -0.46}, "rVV10's_term_within_the_whole_eV": -0.35, "bader_charges_e": {"net_on_the_adsorbate's_atoms": -0.03}, "dipole_of_the_free_adsorbate_debye": 0.04, "work_function_clean_and_covered_eV": [5.08, 4.91], "d_band_centre_of_the_clean_site_from_the_fermi_level_eV": {"Ru": -1.82}, "structure": {"about": "In Å, from the slab's nearest atom, with z along the outward normal.", "cell_ang": [[10.788, 0.0, 0.0], [-5.394, 9.343, 0.0], [0.0, 0.0, 28.0]], "adsorbate": ["B 0.01 1.55 2.74", "C 1.41 0.83 2.81", "H 2.24 1.41 2.39", "H 1.42 -0.18 2.40", "H 1.64 0.72 3.88", "C -1.31 0.70 2.82", "H -1.52 0.56 3.89", "H -2.19 1.20 2.40", "H -1.22 -0.30 2.40", "C -0.06 3.12 2.82", "H -0.97 3.55 2.39", "H 0.81 3.64 2.40", "H -0.08 3.37 3.89"], "nearest_atoms_of_the_slab": ["H 0.00 0.00 0.00", "H -1.35 2.34 0.00", "H 1.35 2.34 0.00", "H 2.70 0.00 0.00", "H -2.71 0.00 0.00", "H 0.00 4.69 0.00", "H 4.04 2.34 0.01", "H -1.35 -2.33 0.01", "H -2.70 4.67 0.01", "H 1.35 -2.33 0.01", "H 2.69 4.67 0.01", "H -4.04 2.34 0.01", "Ru -1.35 0.79 -1.03", "Ru 1.34 0.79 -1.03", "Ru 0.00 3.12 -1.03", "Ru 0.00 -1.55 -1.03", "Ru 2.69 3.12 -1.03", "Ru -2.70 3.12 -1.03"]}}, "as_the_other_functionals_relaxed_it": {"rev-vdW-DF2": {"lattice_longer_by_percent": 0.5, "distance_from_its_H_to_Ru_ang": 3.45}, "vdW-DF2": {"lattice_longer_by_percent": 3.6, "distance_from_its_H_to_Ru_ang": 3.49}}, "orbital_levels_from_the_vacuum_eV": {"about": "An empty level within 1.2 eV of the vacuum is left out.", "r²SCAN+rVV10": {"free_adsorbate": {"highest_filled": -7.38}}}, "runs_below": "They are those on the slab with its adsorbate, and any that ran out of memory. The references' had like inputs, and are left out with their warnings. The first steps were stopped after six on purpose, which the DFT code can call a failure.", "run_times": ["relaxations with a learned potential, and not DFT (93 atoms): 31 s on one shared H100.", "search for poses with the learned potential PET-MAD-S 1.6.0 and D3 (93 atoms): 805 s on 16 vCPUs (Intel Xeon).", "r²SCAN+rVV10 first steps from several poses in the DFT code, 3 runs (93 atoms): 827 to 3,052 s each on 8 vCPUs (Intel Xeon).", "r²SCAN+rVV10 relaxation, 3 runs (93 atoms): 86 to 127 s each on 8 vCPUs (AMD EPYC, Intel Xeon).", "r²SCAN+rVV10 single point, 4 runs (93 atoms): 405 to 760 s each on 8 vCPUs (AMD EPYC, Intel Xeon).", "rev-vdW-DF2 relaxation (93 atoms): 577 s on 8 vCPUs (AMD EPYC).", "rev-vdW-DF2 single point (93 atoms): 407 s on 8 vCPUs (Intel Xeon).", "vdW-DF2 relaxation (93 atoms): 1,147 s on 8 vCPUs (Intel Xeon).", "vdW-DF2 single point (93 atoms): 207 s on 8 vCPUs (Intel Xeon)."]}